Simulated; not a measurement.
{"material": "I4/mmm Pt₂Si(100) on Pm-3m ScPd₃(100)", "family": "joints between two conductors", "design": {"substrate": "ScPd3", "film": "Pt2Si", "fit": 1}, "method": "One abrupt interface between two stoichiometric slabs in vacuum, at 0 K, with the film strained to the substrate. Indices are on the axes of each space group's standard setting. Each crystal was relaxed beforehand in r²SCAN+rVV10 in VASP. The learned potential PET-MAD ranked its faces and endings, and with D3 chose the arrangement, and but for magnetic metals and some other magnets set the film's thinning and inner displacements and each slab's far face, which DFT holds as they are. r²SCAN+rVV10 in our DFT code (PAW, 480 eV, dipole correction) relaxed up to 6 Å on each side of the interface, and the same atoms of each slab alone, for up to three pairs of endings. The values are those of the pair with the highest work of separation less the cost of its two cuts, which is the potential's less what the bare slabs gain in DFT.", "check_against_measurements": {"summary": "The works were compared with published values for 30 pairs. The 6 pairs of solid elements, whose values rest on estimated surface energies, were 0.27 J/m² off (root mean square), but the 24 of a metal on a carbide, nitride or boride, mostly measured as liquid drops and then raised by 28% (the median by which the solid metals' calculated surface energies exceed their liquids' measured surface tensions), were 1.3 J/m² too high on average, and their differences hardly beat predicting none (1.15 against 1.26 J/m²). The work functions of 41 faces, nearly all of elements, were 0.31 eV off, and 0.11 eV too low on average. Works between other compounds, and the distance, are unchecked. About a fifth of the library was added after this comparison: most of its magnets, ordered alloys and semimetals, every crystal of over 24 atoms, and those with Pr, Nd or a noble gas.", "properties": {"work of separation": {"bar": "missed, with an error in a change of 1.18 J/m², against a bar of 0.45 and 1.44 for predicting no change", "least_change_taken_as_resolved": "1.45 J/m²"}, "contact potential": {"bar": "missed, with an error in a change of 0.41 eV, against a bar of 0.30 and 0.82 for predicting no change", "least_change_taken_as_resolved": "0.45 eV"}}}, "warnings": ["Nothing tests how far the two crystals would react in time, or whether this interface could be grown. Other faces, endings or oxygen contents can give very different values."], "substrate": {"formula": "ScPd3", "space_group": "Pm-3m", "lattice_lengths_A": [3.966, 3.966, 3.966], "face": "(100)", "cells_in_the_ending": 1, "outer_planes_before_relaxing": "ScPd, Pd₂ at 2.0 Å", "on_the_relaxed_bare_face": "each element's outermost atom lies at a depth of 0.0 Å for Pd and 0.1 Å for Sc", "bare_work_function_eV": 4.14}, "film": {"formula": "Pt2Si", "space_group": "I4/mmm", "lattice_lengths_A": [3.938, 3.938, 5.954], "face": "(100)", "cells_in_the_ending": 1, "outer_planes_before_relaxing": "Pt₂Si, Pt₂Si at 2.0 Å", "on_the_relaxed_bare_face": "each element's outermost atom lies at a depth of 0.0 Å for Si and 0.1 Å for Pt", "note": "The lattice lengths are the unstrained crystal's, and the bare levels the strained film's.", "bare_work_function_eV": 5.33}, "fit": "2 cells of Pt₂Si(100) on 3 of ScPd₃(100), with [010] along [010], in 47.2 Å² and 72 atoms; the film is strained by +0.7% and −0.1% in the plane and −0.3% along its normal", "values": {"work_of_separation_J_per_m2": 3.48, "shortest_distance_across_A": 2.4, "contact_potential_eV": 1.19}, "standard_errors": {}, "definitions": {"work_of_separation_J_per_m2": "The energy to part the interface into two relaxed slabs, with the film still strained.", "shortest_distance_across_A": "The shortest distance between an atom of the substrate and one of the film.", "contact_potential_eV": "The film's work function less the substrate's, on the bare faces that join."}, "search": ["the learned potential PET-MAD, with D3's dispersion, relaxed 32 placings of 2 pairs of endings, and has a work of separation of 3.74 J/m² for this one", "ScPd₃ ends, before relaxing and in one cell of its face, in ScPd, Pd₂ at 2.0 Å", "Pt₂Si ends, before relaxing and in one cell of its face, in Pt₂Si, Pt₂Si at 2.0 Å"], "other_endings": ["in the same DFT with ScPd₃ ending in Pd₂, ScPd at 2.0 Å, which ranks 0.30 J/m² behind: contact potential +0.55 eV and work of separation 3.22 J/m², with a bare work function of 4.78 eV for ScPd₃ and Si–Pd nearest across (its joined cell's furthest atom, of Pd, moved 0.44 Å)"], "bonding": "shortest distance across 2.40 Å (Si–Pd, the film's atom first); contacts within 1.17 times their covalent radii and 0.7 Å of both atoms' shortest: Si–Pd 4.2 per nm² at 2.40–2.42 Å, Pt–Sc 12.7 per nm² at 2.59–3.26 Å, Pt–Pd 17.0 per nm² at 2.86–3.14 Å", "structure": {"cell_A": [[3.966, 0.0, 0.0], [0.0, 11.897, 0.0], [0.0, 0.0, 35.84]], "symbols": "Pd Pd Sc Pd Pd Pd Sc Pd Pd Pd Sc Pd Pd Pd Sc Pd Pd Pd Sc Pd Pd Pd Sc Pd Pd Pd Sc Pd Pd Pd Sc Pd Pd Pd Sc Pd Pt Pt Si Pt Pt Si Pt Pt Si Pt Pt Si Pt Pt Si Pt Pt Si Pt Pt Si Pt Pt Si Pt Pt Si Pt Pt Si Pt Pt Si Pt Pt Si", "substrate_atoms": 36, "positions_from_the_learned_potential_A": [[3.96, 1.98, 7.05], [1.98, 0.0, 7.05], [0.0, 0.0, 8.9], [1.98, 1.98, 8.98], [3.97, 1.98, 10.94], [1.98, 0.0, 10.94], [3.96, 0.0, 12.85], [1.98, 1.99, 12.9], [3.96, 1.97, 14.86], [1.98, 11.9, 14.86], [3.96, 11.88, 16.78], [1.98, 1.95, 16.88], [3.96, 5.95, 7.05], [1.98, 3.97, 7.05], [0.0, 3.97, 8.9], [1.98, 5.95, 8.98], [3.97, 5.95, 10.94], [1.98, 3.97, 10.94], [3.97, 3.97, 12.85], [1.98, 5.94, 12.91], [3.96, 5.95, 14.94], [1.98, 3.99, 14.88], [0.0, 3.94, 16.64], [1.97, 6.0, 17.23], [3.96, 9.91, 7.05], [1.98, 7.93, 7.05], [0.0, 7.93, 8.9], [1.98, 9.92, 8.98], [3.97, 9.91, 10.94], [1.98, 7.93, 10.94], [3.96, 7.92, 12.85], [1.98, 9.91, 12.9], [3.96, 9.93, 14.85], [1.98, 7.91, 14.86], [3.96, 7.97, 16.63], [1.98, 9.93, 16.87], [1.98, 7.3, 28.71], [1.98, 4.51, 28.71], [0.0, 5.91, 28.79], [0.0, 4.4, 26.79], [0.0, 7.42, 26.79], [1.99, 8.89, 26.91], [1.99, 7.4, 24.86], [1.99, 4.42, 24.86], [0.0, 5.91, 24.86], [0.0, 4.31, 22.98], [0.0, 7.51, 22.97], [1.99, 8.96, 22.89], [1.99, 7.39, 21.05], [1.99, 4.44, 21.06], [0.0, 5.91, 21.18], [0.0, 4.54, 19.14], [0.0, 7.27, 19.12], [1.98, 8.7, 18.95], [1.98, 1.35, 28.71], [1.98, 10.46, 28.71], [0.0, 11.86, 28.79], [0.0, 10.35, 26.79], [0.0, 1.47, 26.79], [1.99, 2.94, 26.91], [1.99, 1.45, 24.86], [1.99, 10.37, 24.86], [0.0, 11.86, 24.86], [0.0, 10.43, 22.84], [0.0, 1.38, 22.85], [1.99, 2.86, 22.9], [1.99, 1.44, 20.87], [1.98, 10.37, 20.86], [0.0, 11.86, 20.73], [0.0, 10.16, 18.92], [0.0, 1.67, 18.93], [1.99, 3.11, 18.98]], "relaxed_positions_A": [[3.96, 1.98, 7.05], [1.98, 0.0, 7.05], [0.0, 0.0, 8.9], [1.98, 1.98, 8.98], [3.97, 1.98, 10.94], [1.98, 0.0, 10.94], [3.96, 0.0, 12.85], [1.98, 1.99, 12.91], [3.97, 1.96, 14.89], [1.98, 11.9, 14.9], [3.97, 11.88, 16.82], [1.98, 1.95, 16.9], [3.96, 5.95, 7.05], [1.98, 3.97, 7.05], [0.0, 3.97, 8.9], [1.98, 5.95, 8.98], [3.97, 5.95, 10.94], [1.98, 3.97, 10.94], [3.96, 3.96, 12.84], [1.98, 5.95, 12.91], [3.96, 5.95, 14.91], [1.98, 3.99, 14.88], [-0.0, 3.95, 16.61], [1.98, 5.99, 17.19], [3.96, 9.91, 7.05], [1.98, 7.93, 7.05], [0.0, 7.93, 8.9], [1.98, 9.92, 8.98], [3.97, 9.91, 10.94], [1.98, 7.93, 10.94], [3.96, 7.93, 12.84], [1.98, 9.91, 12.9], [3.97, 9.94, 14.87], [1.98, 7.91, 14.86], [3.96, 7.96, 16.6], [1.98, 9.93, 16.89], [1.98, 7.31, 28.74], [1.98, 4.51, 28.75], [-0.0, 5.91, 28.83], [0.0, 4.4, 26.82], [-0.0, 7.42, 26.82], [1.98, 8.89, 26.94], [1.98, 7.4, 24.89], [1.98, 4.42, 24.89], [0.0, 5.91, 24.9], [0.0, 4.35, 23.0], [0.0, 7.48, 23.0], [1.98, 8.96, 22.92], [1.98, 7.39, 21.06], [1.98, 4.44, 21.08], [0.0, 5.92, 21.17], [0.0, 4.53, 19.14], [0.0, 7.27, 19.11], [1.98, 8.69, 18.96], [1.98, 1.36, 28.74], [1.98, 10.46, 28.75], [-0.0, 11.86, 28.83], [0.0, 10.35, 26.82], [-0.0, 1.47, 26.82], [1.98, 2.94, 26.94], [1.98, 1.45, 24.89], [1.98, 10.37, 24.89], [0.0, 11.86, 24.9], [0.0, 10.43, 22.87], [0.0, 1.39, 22.87], [1.98, 2.86, 22.93], [1.98, 1.45, 20.89], [1.98, 10.36, 20.88], [0.0, 11.86, 20.71], [0.0, 10.13, 18.94], [0.0, 1.69, 18.95], [1.98, 3.13, 18.99]], "largest_force_eV_per_A": 0.012}, "run_times": ["structure search with the learned potential PET-MAD and D3 (72 atoms): 205 s on 16 vCPUs (AMD EPYC).", "r²SCAN+rVV10 relaxation of a slab in our DFT code, 5 runs (36 to 72 atoms): 29 to 182 s each on 16 vCPUs (AMD EPYC).", "r²SCAN+rVV10 single point of a slab in our DFT code, 5 runs (36 to 72 atoms): 30 to 194 s each on 16 vCPUs (AMD EPYC, Intel Xeon)."]}